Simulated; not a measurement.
{"formula": "CrRh9Ir2", "space_group": "P4/mmm", "property": "plasma frequency and Fermi velocity", "method": {"name": "r²SCAN", "program": "The DFT code and BoltzTraP2 26.3.1", "known_error": "In our tests on 28 metals, its plasma frequencies missed the measured ones by 13% in the median and were mostly too high, most of all in the magnets Fe and FeSn, at 1.7 and 2.6 times the measured."}, "notes": ["BoltzTraP2 interpolated the bands from 14700 irreducible k-points. The sums over the Fermi surface are at 300 K, without spin–orbit coupling. The plasma frequency is Drude's, unscreened. All electrons are taken to have one mean free path λ, which isn't calculated. Correlations that make electrons heavier are left out.", "These are the figures of the magnetic order that is given, and can change much with that order.", "The remaining notes are on the crystal's structure and ground state.", "r²SCAN puts the magnetic metals Cr, Fe and Co too low in energy beside many of their compounds, so one that has been made can seem unstable, most of all where that element is among its competing phases.", "r²SCAN can give a metal moments that are too large, or that the real one lacks, and can choose the wrong order."], "structure": {"cell": {"a": 3.8, "c": 11.424}, "sites": [["Cr", "1a", 0, 0, 0], ["Rh", "1c", 0.5, 0.5, 0], ["Rh", "2e", 0, 0.5, 0.5], ["Rh", "2h", 0.5, 0.5, 0.3324], ["Rh", "4i", 0, 0.5, 0.1655], ["Ir", "2g", 0, 0, 0.3336]], "relaxed_in": "r²SCAN", "starting_structure": "a calculated one from the Alexandria database"}, "values": {"plasma_frequency_eV": 6.93, "rms_fermi_velocity_1e5_m_per_s": 4.91, "resistivity_times_mean_free_path_1e-16_ohm_m2": 5.4, "lowest_plasma_frequency_eV": 6.01, "highest_plasma_frequency_eV": 7.34, "resistivity_times_mean_free_path_along_best_axis_1e-16_ohm_m2": 4.81, "resistivity_times_mean_free_path_along_worst_axis_1e-16_ohm_m2": 7.14, "spin_polarisation_of_current_percent": 34}, "ground_state": {"method": "r²SCAN", "program": "dft", "energy_above_hull_meV_per_atom": 22, "magnetic_order": "ferromagnetic"}, "notes_on_the_results": {"notes": ["The plasma frequency is 7.34 eV in the ab plane and 6.01 along c, with a root mean square of 6.93.", "The resistivity times λ is 4.81 × 10⁻¹⁶ Ω m² in the ab plane and 7.14 along c, with a harmonic mean of 5.40.", "The mean plasma frequency is 5.67 eV for the majority spin and 3.98 eV for the minority spin, which add in squares. In these sums the two spins have 0.57 and 0.48 states per eV and atom, with root-mean-square velocities of 5.47 and 4.16 × 10⁵ m/s. With one relaxation time, the current's spin polarisation is 34%, in favour of the majority spin."]}, "run_times": {"this_property": ["r²SCAN single point with band energies, 75 runs (12 atoms, 800 k-points, spin-polarised): from 21 s (bands at 350 k-points) to 77 s (bands at 355 k-points) on 16 vCPUs, summing to 48 min.", "BoltzTraP2, band interpolation and Boltzmann transport, 5 runs (12 atoms): from 9 s (33 bands, 56 irreducible k-points) to 46 s (36 bands, 1,944 irreducible k-points) on 4 vCPUs (Intel Xeon), summing to 98 s.", "BoltzTraP2, band interpolation and Boltzmann transport, 2 runs (12 atoms, 37 bands): 2.7 min (5,325 irreducible k-points) and 22 min (14,700 irreducible k-points) on 32 vCPUs (Intel Xeon).", "Together these used 26 vCPU-hours."]}}